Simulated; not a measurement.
{"formula": "Y3MnInS7", "space_group": "P6_3", "property": "band gap", "method": {"name": "HSE06, without phonons or spin–orbit coupling", "program": "dft", "known_error": "In our tests on eight chalcogenides of divalent manganese, HSE06 missed the measured gap by 0.3 eV on average, and was about 1 eV too narrow in the one oxide."}, "notes": ["HSE06's band edges were sought on its k-mesh, at points where the ground state's bands lie at or near their edges, and where its own levels pointed to a narrower gap. So a place that symmetry doesn't fix is usually taken from those bands, and is only rough.", "Excitations within a partly filled d shell can absorb light far below this gap.", "HSE06 with spin–orbit coupling isn't set up here for magnets.", "Spin–orbit coupling, which is left out, may change this gap.", "Coordinates of k are in the reciprocal axes of the conventional cell.", "The remaining notes are on the crystal's structure and ground state.", "r²SCAN can choose the wrong magnetic order, or give one to a crystal that really has none."], "structure": {"cell": {"a": 9.745, "c": 6.328}, "sites": [["Y", "6c", 0.1522, 0.3783, 0], ["Mn", "2a", 0, 0, 0.3263], ["In", "2b", "1/3", "2/3", 0.4346], ["S", "2b", "1/3", "2/3", 0.8136], ["S", "6c", 0.0796, 0.5683, 0.25], ["S", "6c", 0.1078, 0.2408, 0.5964]], "relaxed_in": "r²SCAN", "starting_structure": "a guess, made by putting other elements into a known structure and scaling its cell"}, "values": {"band_gap_eV": 2.92, "gap_type": "indirect", "valence_top_at": "near k = (0, 0, 0.45)", "conduction_bottom_at": "near k = (0.31, 0.34, 0.42)", "least_direct_gap_eV": 3.02, "least_direct_gap_at": "near k = (0.27, 0.13, 0.43)", "band_gap_with_spin_orbit_eV": null}, "ground_state": {"method": "r²SCAN", "program": "dft", "energy_above_hull_meV_per_atom": 49, "band_gap_eV": 1.92, "magnetic_order": "antiferromagnetic"}, "run_times": {"this_property": ["HSE06 single point with band energies (24 atoms, 36 k-points, bands at 5 k-points, spin-polarised): 1.9 min on 32 vCPUs (AMD EPYC)."]}}